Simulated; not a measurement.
{"formula": "C6H38B2MgN18", "space_group": "R-3", "property": "orbital make-up of the electronic states", "method": {"name": "r²SCAN+rVV10, with Löwdin's projections of the states", "program": "our DFT code", "known_error": "In our tests on 61 crystals, our DFT code and VASP agreed within 0.05 eV on a centre and 1 point on a share nine times in ten, but another choice of orbitals often changes a share by 10 to 60% of itself, and typically moves a centre by 0.1 eV, or by 0.3 for an early metal's d and 0.7 for a metal's p."}, "notes": ["Our DFT code projects the states on free atoms' orbitals, made orthogonal by Löwdin's method, and our own script averages over energy, so counts and shares are approximate.", "A shell's centre is the mean energy of the middle 80% of its filled states, over all its element's atoms, and its marks are the means around their 10% and 90% points. Its count includes its share of the bonds, so a formally empty shell has one too.", "What a shell has below the lowest energy that is counted, as in the 2s bands of N, O and F, is left out, so its count can be short.", "Energies are from the valence-band top, and states are counted down to −12 eV. A shell may have gaps between its marks, so its centre is a mean and needn't be a level. Weight in a distant band can pull a mark far out, and the centre too.", "The shares of the highest filled and the lowest empty state are means over any states that are degenerate with them. Those within 0.3 eV can differ, since a flatter band nearby can outweigh that state.", "The rest of the states lies in shells that aren't named, such as most elements' outer s, or in no orbital, as between the atoms. At the lowest empty state it is so large that the named shells are a poor description. Most metals' empty p shells aren't projected on, so their neighbours' counts and shares take in part of that weight.", "The remaining notes are on the crystal's structure and ground state.", "In a crystal of molecules, the gap in r²SCAN+rVV10 was typically 35 to 45% narrower than by G₀W₀ in our tests."], "structure": {"cell": {"a": 11.529, "c": 13.854}, "sites": [["Mg", "3a", 0, 0, 0], ["B", "6c", 0, 0, 0.3267], ["C", "18f", 0.0449, 0.4522, 0.7573], ["N", "18f", 0.0185, 0.1587, 0.0988], ["N", "18f", 0.012, 0.5697, 0.3323], ["N", "18f", 0.0416, 0.6068, 0.1678], ["H", "6c", 0, 0, 0.4147], ["H", "18f", 0.0019, 0.6148, 0.1044], ["H", "18f", 0.001, 0.8706, 0.831], ["H", "18f", 0.027, 0.916, 0.2966], ["H", "18f", 0.021, 0.222, 0.4834], ["H", "18f", 0.0484, 0.5031, 0.6199], ["H", "18f", 0.0738, 0.85, 0.6674]], "relaxed_in": "r²SCAN+rVV10", "starting_structure": "a calculated one from the Materials Cloud three-dimensional crystals database, as copied in the data set Massive Atomic Diversity"}, "values": {"filled_shells": {"B 2p": {"electrons_per_atom": 2.9, "centre_eV": -1.37, "lower_mark_eV": -2.2, "upper_mark_eV": -0.8}, "C 2p": {"electrons_per_atom": 1.8, "centre_eV": -5.87, "lower_mark_eV": -8.6, "upper_mark_eV": -4.1}, "N 2p": {"electrons_per_atom": 4.2, "centre_eV": -4.37, "lower_mark_eV": -9.0, "upper_mark_eV": -0.5}, "H 1s": {"electrons_per_atom": 0.6, "centre_eV": -5.64, "lower_mark_eV": -9.3, "upper_mark_eV": -1.2}}, "shares_within_0.3_eV_of_the_valence_band_top_percent": {"N 2p": 92, "C 2p": 2, "H 1s": 2, "B 2p": 1, "the rest": 3}, "shares_within_0.3_eV_of_the_conduction_band_bottom_percent": {"C 2p": 28, "H 1s": 23, "N 2p": 21, "B 2p": 1, "the rest": 27}, "shares_of_the_highest_filled_state_percent": {"N 2p": 97, "C 2p": 1, "the rest": 2}, "shares_of_the_lowest_empty_state_percent": {"H 1s": 42, "C 2p": 5, "N 2p": 5, "the rest": 47}}, "ground_state": {"method": "r²SCAN+rVV10", "program": "our DFT code", "energy_above_hull_meV_per_atom": 128, "magnetic_order": "none"}, "run_times": {"this_property": ["Our DFT code, r²SCAN+rVV10 single point with density of states (65 atoms, 3×3×3 k-mesh, 7×7×7 k-mesh for the density of states): 51 s on 16 vCPUs (AMD EPYC)."]}}